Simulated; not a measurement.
{"formula": "Li2AgBiBr6", "space_group": "C2", "property": "relaxed structure and formation energy", "method": {"name": "r²SCAN+rVV10", "program": "dft"}, "notes": ["A learned potential took the relaxation's first steps, and DFT finished it. No distortion of lower symmetry was looked for, except any that an order of spins or orbitals brings, so the crystal may be unstable against one.", "The values with spin–orbit coupling rest on a further run, with no atom moved. All the others leave it out. In our tests on four compounds of Pb, formation energies lay 0.12 eV per atom below measured enthalpies on average without the coupling, and 0.03 below with it.", "The hull is built from a list of measured and predicted phases of these elements, in the same method. Most of those were relaxed by a learned potential and then loosely by DFT, which in a few left the potential's cell as it was.", "In our tests the cohesive energies of 22 transition metals missed by 0.4 eV per atom on average, and a compound carries its elements' errors in proportion.", "Without spin–orbit coupling, which lowers free atoms of Tl, Pb, Bi and Po, the cohesive energy is too high.", "A label such as Li1 counts that element's sites, in the structure's order.", "The formation energy is relative to bcc Li, fcc Ag, rhombohedral Bi and solid Br₂.", "Our list of phases has no other structure of this formula, so none was compared.", "r²SCAN+rVV10 puts Cu's and Ag's filled d levels too high, so such a compound's gap is typically 1 to 2 eV too narrow, and can close.", "With spin–orbit coupling a gap in r²SCAN+rVV10 is usually too narrow, so it needn't be nearer the real one than the gap without."], "structure": {"cell": {"a": 6.888, "b": 12.019, "c": 6.92, "beta": 109.33}, "sites": [["Li", "2a", 0, 0, 0], ["Li", "2a", 0, 0.3399, 0], ["Ag", "2b", 0, 0.5075, 0.5], ["Bi", "2a", 0, 0.6687, 0], ["Br", "4c", 0.2327, 0.1661, 0.2413], ["Br", "4c", 0.2505, 0.4957, 0.2449], ["Br", "4c", 0.2462, 0.3416, 0.7618]], "relaxed_in": "r²SCAN+rVV10", "before_relaxation": {"source": "a calculated one, made by putting other elements into a structure from the Materials Project or the Crystallography Open Database and relaxing it with the learned potential PET-OMat", "space_group": "C2", "cell": {"a": 7.11, "b": 12.292, "c": 7.135, "beta": 109.54}, "sites": [["Li", "2a", 0, 0, 0], ["Li", "2a", 0, 0.3414, 0], ["Ag", "2b", 0, 0.5051, 0.5], ["Bi", "2a", 0, 0.6697, 0], ["Br", "4c", 0.235, 0.1614, 0.2305], ["Br", "4c", 0.2355, 0.4985, 0.2469], ["Br", "4c", 0.2487, 0.3441, 0.7781]]}}, "values": {"formation_energy_eV_per_atom": -1.101, "energy_above_hull_meV_per_atom": 6, "cohesive_energy_eV_per_atom": 2.89, "band_gap_eV": 3.03, "gap_is_direct": false, "least_direct_gap_eV": 3.06, "density_g_per_cm3": 4.98, "volume_Å3_per_atom": 27.03, "magnetic_order": "none", "formation_energy_with_spin_orbit_eV_per_atom": -1.062, "band_gap_with_spin_orbit_eV": 2.21, "least_direct_gap_with_spin_orbit_eV": 2.28, "dimensions_of_bonding": 3, "is_polar": true, "nearest_neighbours_Å": {"Li–Br": 2.72, "Ag–Br": 2.84, "Bi–Br": 2.86}, "neighbours": {"Li1 and Li2": "6 Br at 2.72 to 2.82 Å [LiBr₆ octahedron, angles 84 to 93°]", "Ag": "6 Br (2 at 2.84 and 4 at 2.85 Å) [AgBr₆ octahedron, angles 86 to 96°]", "Bi": "6 Br (2 at 2.86 and 4 at 2.87 Å) [BiBr₆ octahedron, angles 87 to 93°]", "Br1, Br2 and Br3": "2 Li at 2.72 to 2.82 Å, 1 Ag at 2.84 to 2.85 Å and 1 Bi at 2.86 to 2.87 Å"}, "shortest_distances_of_other_pairs_Å": {"Li–Li": 3.94, "Li–Bi": 3.95, "Ag–Bi": 3.97, "Li–Ag": 3.99}, "lowest_mixture_of_other_formulas": [{"formula": "BiBr3", "space_group": "C2/m", "share_of_atoms": 0.4, "formation_energy_eV_per_atom": -0.814, "structure_is_from": "the Materials Project"}, {"formula": "LiBr", "space_group": "Fm-3m", "share_of_atoms": 0.4, "formation_energy_eV_per_atom": -1.736, "structure_is_from": "the Materials Project"}, {"formula": "AgBr", "space_group": "Fm-3m", "share_of_atoms": 0.2, "formation_energy_eV_per_atom": -0.436, "structure_is_from": "the Materials Project"}], "energy_above_that_mixture_meV_per_atom": 6}, "notes_on_the_results": {"notes": ["Through its 6 Br, each Li shares edges with 3 Li, 2 Ag and 3 Bi, and corners with 2 Ag. Through its 6 Br, Ag shares edges with 4 Li and 2 Bi, and corners with 4 Li and 2 Bi. Through its 6 Br, Bi shares edges with 6 Li and 2 Ag, and corners with 2 Ag.", "No moments survive from a start with parallel spins.", "The band gap is indirect, from a point near k = (0.18, 0.05, −0.55) to the zone-boundary point k = (0, 0, 0.5). At their nearest, the two edges' k-points lie 0.16 Å⁻¹ apart. The least direct gap lies at the zone-boundary point k = (0, 0, 0.5). Here k is in the reciprocal axes of the conventional cell."], "on_the_method": {"known_error": "On compounds with a large volume per atom in our tests, it missed measured formation enthalpies by 0.06 eV per atom and volumes by 1.7% on average. Its competing phases and elements may have used any of our builds. Put on one zero, their energies agreed within 0.13 meV per atom in nine of ten, but about one magnetic run in fifty ended in another state."}}, "run_times": {"relaxation_and_ground_state": ["r²SCAN+rVV10 single point, 2 runs (10 atoms): 8 s (3×3×3 k-mesh) and 18 s (36 k-points, spin-polarised) on 4 vCPUs (Intel Xeon).", "r²SCAN+rVV10 single point (10 atoms, 160 k-points): 7 s on 16 vCPUs (AMD EPYC).", "r²SCAN+rVV10 relaxation (10 atoms, 36 k-points, 6 steps): 7 s on 16 vCPUs (AMD EPYC).", "r²SCAN+rVV10 single point with band energies (10 atoms, 36 k-points, bands at 69 k-points): 5 s on 16 vCPUs (AMD EPYC).", "r²SCAN+rVV10 single point with band energies, 2 runs (10 atoms, 36 k-points): 21 s (bands at 17 k-points) and 23 s (bands at 22 k-points) on 4 vCPUs (Intel Xeon).", "r²SCAN+rVV10+SOC single point with band energies, 2 runs (10 atoms, 3×3×3 k-mesh): 6 s (bands at 12 k-points) and 7 s (with a search for the band edges over many further k-points) on 16 vCPUs (AMD EPYC).", "Together these used 13 vCPU-minutes."]}}